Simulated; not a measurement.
{"formula": "Ba3TiS5", "space_group": "I4/mcm", "property": "point defect", "of": {"defect": "K on Ba's site", "site": ["Ba", "8h", 0.1612, 0.6612, 0]}, "method": {"name": "HSE06 supercell at one k-point, with the atoms held where r²SCAN+rVV10 left them after a search in PBEsol, and corrected for its size", "program": "VASP 6.6.1, with our DFT code for the band gap and the permittivities, and pydefect 0.10.1 for the correction", "known_error": "Only two deep acceptors' levels were checked, which were 0.06 and 0.13 eV deeper than measured; it binds localised holes less deeply than our study in r²SCAN, by up to 2 eV in the widest gaps."}, "notes": ["Charges from +1 to −1 were calculated, in a supercell of 72 atoms whose images lie 11.9 Å apart. There, at one mean-value k-point, away from Γ, VASP relaxed eleven defect structures with PBEsol, and then, with r²SCAN+rVV10, the best at each charge that the defect held. A relaxation stops, often at its first step in the second functional, once it is predicted to gain under 4 meV more in the first or 8 meV in the second, and that gain is counted. One that runs out of steps may have up to 50 meV left. The size correction (after Kumagai and Oba) uses a static permittivity of 14 to 24 by axis. Of two sites it is on the one that is lowest at a charge of −1, by 0.03 eV in PBEsol. Its other charges were started only there, and on another site its levels may differ.", "This K has no valence electron left to give once the defect's charge is −1, so at +1 the further holes are on the host's atoms. Only the nearest neighbours are listed, so longer bonds may be left out.", "The remaining notes are on the crystal's structure and ground state.", "The gap in r²SCAN+rVV10 is typically 20 to 30% too narrow, by our tests."], "values": {"host_band_gap_eV": 2.21, "stable_charges": [1, -1], "transition_levels": [{"charges": "+1/-1", "above_valence_band_eV": 0.35, "below_conduction_band_eV": 1.86}]}, "structure": {"cell": {"a": 8.421, "c": 13.869}, "sites": [["Ba", "4a", 0, 0, 0.25], ["Ba", "8h", 0.1612, 0.6612, 0], ["Ti", "4b", 0, 0.5, 0.25], ["S", "4c", 0, 0, 0], ["S", "16l", 0.1492, 0.6492, 0.3478]], "relaxed_in": "r²SCAN+rVV10", "starting_structure": "a measured one from the Crystallography Open Database"}, "ground_state": {"method": "r²SCAN+rVV10", "program": "our DFT code", "energy_above_hull_meV_per_atom": 0, "magnetic_order": "none"}, "notes_on_the_results": {"notes": ["VASP then ran HSE06 on three of the defect's structures and on the perfect cell, with the atoms held. Those are the states that were stable in r²SCAN or might become so, and the hybrid hasn't tested any other charge. The valence-band top is the perfect cell's highest level, moved by r²SCAN's step from its k-point to the true top, and the gap of 2.2 eV is HSE06's by our DFT code.", "As the Fermi level rises through the gap, the defect's charge goes from +1 to −1. (+1/−1) lies 0.35 eV above the valence-band top and 1.86 eV below the conduction-band bottom. It takes more than one electron at once (negative U), and there the charge 0 lies 0.28 eV higher.", "Counting from the valence-band top, the study from r²SCAN+rVV10's energies, in the same gap, has (+1/0) unsettled at 0.09 eV; (0/−1) at 0.34 eV. That study's energy at a charge of 0 isn't plain r²SCAN's, whose self-interaction tends to spread a carrier. The trapped hole's energy is taken from its orbital, as calculated in the same structure without that carrier.", "At a charge of −1, it has 8 S at 3.10 to 3.44 Å and 1 Ba at 3.74 Å, where Ba had 8 S at 3.09 to 3.36 Å and 1 Ba at 3.84 Å. At a charge of +1, it has 8 S at 3.06 to 3.64 Å and 1 Ba at 3.63 Å, where Ba had 8 S at 3.09 to 3.36 Å, and lies 0.3 Å off the site, and one S atom has moved 1.2 Å off its site, and two S have formed a bond of 2.09 Å.", "With self-interaction taken out, the study in r²SCAN traps a hole 0.34 eV from the valence-band top, at a charge of 0. Methods can differ by half an eV or more on such a carrier, even on one structure."]}, "run_times": {"this_property": ["Our DFT code, r²SCAN single point, 2 runs (18 atoms): 11 s (3×3×3 k-mesh) and 15 s (75 k-points) on 4 vCPUs (AMD EPYC).", "Our DFT code, r²SCAN single point with band energies (18 atoms, 3×3×3 k-mesh, bands at 38 k-points): 11 s on 16 vCPUs (AMD EPYC).", "Our DFT code, r²SCAN single point with band energies, 2 runs (18 atoms): 17 s (75 k-points, bands at 4 k-points) and 19 s (3×3×3 k-mesh, bands at 17 k-points) on 4 vCPUs (AMD EPYC).", "Our DFT code, HSE06 single point with band energies (18 atoms, 3×3×3 k-mesh, bands at 3 k-points): 1.9 min on 16 vCPUs (AMD EPYC).", "Our DFT code, r²SCAN DFPT Γ-point phonons, permittivity and Born charges with their ground state (18 atoms, 32 k-points, further k-points of its own for the field's response): 56 s on 16 vCPUs (AMD EPYC).", "pydefect, finite-size charge corrections, 21 runs: 3 to 5 s each on 4 vCPUs (AMD EPYC), summing to 74 s.", "Its runs, timed or not, include those on the perfect crystal, and the semilocal search for the defect's structures."]}}